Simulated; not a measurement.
{"title": "HCl(g) → Cl* + H*, at an adatom and the nearest rest atom (bare Al and bare Al) on AlN(0001)-2×2 with Al adatoms", "sort": "dissociative adsorption", "process": "epitaxy on AlN from the vapour, or its doping, pretreatment or contamination", "equation": "HCl(g) → Cl* + H*", "surface": "AlN(0001)-2×2 with Al adatoms: the face that ends in Al, with one adatom over a second-layer atom (the T4 site) and one rest atom in each 2×2 unit. It is clean. The site is an adatom and the nearest rest atom (Al and Al), which are bare. In the equation, * marks a group on the surface.", "molecules": ["hydrogen chloride"], "series": [{"series": "dissociative adsorption, as the reaction changes (crystal: AlN; face: (0001)-2×2 with metal adatoms; cover of the other sites: none; at an adatom and the nearest rest atom (bare Al and bare Al))", "what_changes": "the reaction", "here": "HCl(g) → Cl* + H*"}, {"series": "dissociative adsorption, as the crystal changes (reaction: HCl(g) → Cl* + H*; face: (0001)-2×2 with metal adatoms; cover of the other sites: none; site: an adatom and the nearest rest atom)", "what_changes": "the crystal", "here": "AlN, at an adatom and the nearest rest atom (bare Al and bare Al)"}, {"series": "dissociative adsorption, as the face changes (reaction: HCl(g) → Cl* + H*; crystal: AlN; cover of the other sites: none)", "what_changes": "the face", "here": "(0001)-2×2 with metal adatoms, at an adatom and the nearest rest atom (bare Al and bare Al)"}], "method": {"slab": "The slab has 8 atomic layers, and was built at the bulk's r²SCAN+rVV10 lattice constants. Its lowest two layers are held, as is the underside's ending of H on three dangling bonds in four and BF₃ on the fourth. The top's reconstruction and cover were chosen, and weren't tested against others. For this record DFT relaxed all but the 45 held atoms of the slab's 120 (Al₅₁B₃N₄₈H₉F₉), in a periodic cell of 10.75 by 10.75 Å at 120° (1.00 nm²) that is 27.5 Å high.", "dft": "Plane-wave PAW DFT in our DFT code, with a cutoff of 570 eV (around which the plane waves fade out), a 2×2 mesh of k-points shifted from Γ by 0.5 and 0.5 of a step, Gaussian smearing of 0.02 eV and a dipole correction. Each gas is one molecule in a box, at the same cutoff. Structures were converged on r²SCAN+rVV10's own forces, to 0.03 eV/Å unless a doubt says otherwise, by our optimiser, in which a learned potential only chooses the next point. Each energy is then a single point with a search for lower electronic states, magnetic ones included. The values in HSE06-D3(BJ), rev-vdW-DF2 and RPBE are such single points on r²SCAN+rVV10's structures, and not those methods' own minima or saddles. RPBE has no dispersion term, so can put a state that dispersion binds, as it does a large adsorbed molecule, far too high.", "search": "Paths were searched with the potential PET-MAD (PET-MAD-S 1.6, learned from r²SCAN without spin), with D3(BJ) added. From 2 choices of reacting atoms it relaxed 326 poses with the bonds half made, tried to climb from 47 of them to saddles, and drove the bonds from 30 other starts, and found 10 paths, repeats included. The choices were of these sorts: Cl goes to the Al adatom and H to the Al rest atom; Cl goes to the Al rest atom and H to the Al adatom. One of the lowest paths was then tried in DFT. A path, or another reaction altogether, may exist.", "zero_point_terms": "They are harmonic, from the vibrations of 10 atoms at and around the reacting bonds, with all the others held. Each is for r²SCAN+rVV10's own states, and needn't suit a method whose value is between others.", "warnings": "The optimiser's points go through the program's interface for dynamics, which can warn of a trajectory's energy whenever the search jumps to an unrelated structure. A real change of electronic state at a given structure shows against its single point, and is then listed as a doubt."}, "known_errors": ["This sort of step missed our check against measurements. Against 3 measured activation energies of hydrides' and HCl's sticking on Si(001) and Ge(001), with zero-point terms added and the lowest of our mechanisms for each, r²SCAN+rVV10 was off by 0.33 eV on average (98% of their mean size), and too low in each. On the same structures the error was 0.26 eV (77%) in HSE06-D3(BJ), 0.21 eV (62%) in rev-vdW-DF2, 0.19 eV (57%) in RPBE. An apparent activation energy of sticking is only a rough measure of the saddle's energy from the gas.", "In 94 random steps of this kind, a second search with two to four times the tries found a path more than 0.1 eV lower, or one with no barrier, in 6, where barriers averaged 1.0 eV. Six slower ones hadn't ended, and neither search can find a mechanism that wasn't among its routes.", "On our structures, mostly of non-metals, VASP's single points repeated 133 of r²SCAN+rVV10's barriers to 0.008 eV on average (1% of their mean size), and 159 reaction energies to 0.012 eV (1%). A finer k-mesh moved such values by under 0.01 eV on average (under 1%), and by 0.17 eV at most.", "Energies are electronic ones, extrapolated to no smearing, with no zero-point, thermal or entropy terms and no spin–orbit coupling. They hold for this slab and coverage, and the slab's size wasn't varied for this case."], "doubts": ["Some of these results are doubtful; see the notes after them."], "reacting_bonds": {"where_the_product's_search_began": "Cl goes to the Al rest atom and H to the Al adatom", "bonds_to_form": ["Cl121–Al3", "H122–Al119"], "bonds_to_break": ["Cl121–H122"]}, "outcome": "No path for this step was found, so the barrier is unknown. One search ended thus: “A fragment took another site first.” The product is the lowest that a separate search with the potential found, relaxed by DFT.", "values": [{"quantity": "barrier", "definition": "No path was found.", "eV": null}, {"quantity": "reaction energy", "definition": "The energy of the surface after the step less that of the reactants apart. It's negative where the step releases energy.", "eV": {"r²SCAN+rVV10": -3.01, "HSE06-D3(BJ)": -3.1, "rev-vdW-DF2": -2.87, "RPBE": -2.26}, "agreement": "The slab's 3 methods with dispersion agree on the sign, and span 0.23 eV, or 8% of r²SCAN+rVV10's value. RPBE, without dispersion, has the same sign as r²SCAN+rVV10.", "zero_point_term_to_add_eV": {"r²SCAN+rVV10": 0.07}}], "states": {"about": "All of these are r²SCAN+rVV10's, unless a key names another method. An atom's number is its place in the cell, and a bonded neighbour is any atom within about 1.3 times the sum of the covalent radii, which at a saddle can be a mere contact. Energies count from the surface before the step, with any arriving gas far away. Stiff vibrations are the harmonic ones above 1300 cm⁻¹, of the atoms around the reacting bonds alone. Bader's charges are left out where their basins were doubtful, and on a slab with covalent bonds between like atoms, where their signs can mislead. Löwdin's are on another scale, and are too positive by the electrons that their orbitals miss, as their mean shows. A slab's gap and edges are those of the whole thin slab at its k-points, surface states and underside included, so they aren't the material's own. Those points omit Γ, so they can overstate even the slab's gap, and serve only to compare states. Where a molecule has no bound empty level, its LUMO is a state of its box. The dipole is the whole cell's, and is positive where its positive end is on top.", "in_order": [{"state": "the surface before the step", "is": "a minimum", "bonded_neighbours_Å": {"Al3": "N17 1.86, N13 1.86, N15 1.86", "Al119": "Al4 2.53, Al6 2.53, Al1 2.53"}, "loewdin_charges_e": {"Al3": 1.2, "Al119": -0.07, "mean of all atoms": 0.03}, "gap_eV": {"r²SCAN+rVV10": 1.52, "HSE06-D3(BJ)": 1.89}, "band_edges_from_the_vacuum_eV": {"r²SCAN+rVV10": {"highest_filled": -4.49, "lowest_empty": -2.97}, "HSE06-D3(BJ)": {"highest_filled": -4.64, "lowest_empty": -2.75}}, "dipole_e_Å": 0.71}, {"state": "the arriving gas", "is": "a molecule of HCl", "lengths_Å": {"Cl121–H122": 1.28}, "stiff_vibrations_per_cm": [2973], "bonded_neighbours_Å": {"Cl121": "H122 1.28", "H122": "Cl121 1.28"}, "bader_charges_e": {"Cl121": -0.29, "H122": 0.29}, "loewdin_charges_e": {"Cl121": -0.19, "H122": 0.28, "mean of all atoms": 0.05}, "homo_lumo_gap_eV": {"r²SCAN+rVV10": 7.77, "HSE06-D3(BJ)": 8.29}}, {"state": "the surface after the step", "is": "a minimum", "energy_eV": -3.01, "lengths_Å": {"Cl121–Al3": 2.16, "H122–Al119": 1.76, "Cl121–H122": 3.09}, "stiff_vibrations_per_cm": [1478], "bonded_neighbours_Å": {"Al3": "N15 1.91, N17 1.92, N13 1.92, Cl121 2.16", "Al119": "H122 1.76, Al4 2.51, Al6 2.52, Al1 2.82", "Cl121": "Al3 2.16", "H122": "Al1 1.71, Al119 1.76"}, "loewdin_charges_e": {"Al3": 1.04, "Al119": 0.24, "Cl121": -0.32, "H122": -0.15, "mean of all atoms": 0.03}, "gap_eV": {"r²SCAN+rVV10": 1.2, "HSE06-D3(BJ)": 1.61}, "band_edges_from_the_vacuum_eV": {"r²SCAN+rVV10": {"highest_filled": -4.36, "lowest_empty": -3.16}, "HSE06-D3(BJ)": {"highest_filled": -4.53, "lowest_empty": -2.91}}, "dipole_e_Å": 0.66, "other_bonds_since_the_reactants": "Al1–H122 formed"}]}, "structures": {"about": "Positions in Å of the reacting groups and the atoms that hold them, with the vacuum along +z. The slab is periodic in its plane, so two bonded atoms may be printed a cell apart. The minima and saddles are r²SCAN+rVV10's.", "the surface before the step": "Al1 3.60 0.03 16.16; Al3 0.90 1.55 15.94; Al4 6.24 1.55 16.16; Al6 3.60 3.08 16.16; N13 1.80 -0.01 15.50; N15 -0.91 1.55 15.50; N17 1.80 3.12 15.50; Al119 4.48 1.55 17.98", "the surface after the step": "Al1 3.58 0.02 16.03; Al3 0.88 1.55 16.20; Al4 6.31 1.52 16.11; Al6 3.56 3.11 16.11; N13 1.79 0.00 15.53; N15 -0.91 1.55 15.54; N17 1.77 3.10 15.52; Al119 4.64 1.79 17.96; Cl121 1.05 1.53 18.36; H122 3.80 0.26 17.71"}, "notes_on_the_results": {"doubts": ["One of the potential's lowest adsorbed complexes reacted as DFT relaxed it, by this step or another, so there may be a way with no barrier, or a deeper well before the saddle."]}, "run_times": ["relaxations with the learned potential PET-MAD and D3(BJ) (120 atoms): 37 s on 8 vCPUs (AMD EPYC).", "search for the step's paths with the learned potential PET-MAD and D3(BJ), 2 runs (122 atoms): 4,580 to 5,823 s each on 16 vCPUs (AMD EPYC, Intel Xeon).", "r²SCAN+rVV10 relaxation in our DFT code, with the learned potential PET-MAD choosing the steps, 6 runs (120 to 122 atoms): 107 to 802 s each on 16 vCPUs (AMD EPYC, Intel Xeon).", "r²SCAN+rVV10 single point in our DFT code, with a search for lower electronic states, 6 runs (120 to 122 atoms): 142 to 415 s each on 16 vCPUs (AMD EPYC, Intel Xeon).", "r²SCAN+rVV10 relaxation of a molecule in our DFT code, with the learned potential PET-MAD choosing the steps (2 atoms): 20 s on 8 vCPUs (Intel Xeon).", "r²SCAN+rVV10 single point of a molecule in our DFT code, with a search for lower electronic states (2 atoms): 26 s on 8 vCPUs (Intel Xeon).", "r²SCAN+rVV10 search for saddles and their ends in our DFT code, with the learned potential PET-MAD choosing the steps, 2 runs (122 atoms): 3,087 to 3,432 s each on 16 vCPUs (Intel Xeon).", "search for the lowest product with the learned potential PET-MAD and D3(BJ) (122 atoms): 264 s on 16 vCPUs (AMD EPYC).", "rev-vdW-DF2 single point of a molecule in our DFT code, with a search for lower electronic states (2 atoms): 41 s on 8 vCPUs (Intel Xeon).", "RPBE single point of a molecule in our DFT code, with a search for lower electronic states (2 atoms): 18 s on 8 vCPUs (Intel Xeon).", "HSE06-D3(BJ) single point of a molecule in our DFT code, with a search for lower electronic states (2 atoms): 38 s on 8 vCPUs (Intel Xeon).", "rev-vdW-DF2 single point in our DFT code, with a search for lower electronic states, 2 runs (120 to 122 atoms): 75 to 144 s each on 16 vCPUs (AMD EPYC, Intel Xeon).", "RPBE single point in our DFT code, with a search for lower electronic states, 2 runs (120 to 122 atoms): 62 to 244 s each on 16 vCPUs (AMD EPYC, Intel Xeon).", "HSE06-D3(BJ) single point in our DFT code, with a search for lower electronic states, 2 runs (120 to 122 atoms): 19 to 38 s each on one H100.", "r²SCAN+rVV10 force constants by finite differences in our DFT code, 2 runs (120 to 122 atoms): 645 to 691 s each on 16 vCPUs (AMD EPYC).", "r²SCAN+rVV10 force constants by finite differences in our DFT code (2 atoms): 137 s on 8 vCPUs (Intel Xeon)."]}